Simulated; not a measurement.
{"formula": "FeRhAu", "space_group": "Cmcm", "property": "magnetic ground state among collinear orders", "method": {"name": "r²SCAN", "program": "dft", "known_error": "On metals of V to Ni other than oxides and halides in our tests, it told rightly whether a magnet has a net moment or is an antiferromagnet in 82 of 96, made strong magnets' net moments 14% too large on average, and gave moments to 13 of 22 that have no magnetic order. Its competing phases and elements may have used any of our builds. Put on one zero, their energies agreed within 0.13 meV per atom in nine of ten, but about one magnetic run in fifty ended in another state."}, "notes": ["The moments are spins alone, and a site's is that within a sphere whose radius is about 0.4 of its atom's shortest bond.", "The values with spin–orbit coupling rest on a further run, with no atom moved and the spins started along c. All the others leave it out.", "Moments that are too large can reverse the polarisation's sign, as they do in iron.", "r²SCAN puts the magnetic metals Cr, Fe and Co too low in energy beside many of their compounds, so one that has been made can seem unstable, most of all where that element is among its competing phases.", "In our tests r²SCAN made most magnetic metals' net moments too large, a few by over half. A weak moment can be several times too large, and even a large one may not be real.", "The magnetic orders were compared without spin–orbit coupling, which is strong on Rh, and can change which is lowest."], "caution": "Some of these results are doubtful; see the notes after them.", "values": {"magnetic_order": "ferromagnetic", "kind_of_order_is_decided_in_this_method": true, "net_moment_μB_per_formula_unit": 4.15, "magnetisation_T": 1.09, "site_moments_μB": {"Fe": 3.32, "Rh": 0.85, "Au": 0.08}, "spin_polarisation_at_fermi_level_percent": -37, "with_spin_orbit": {"sizes_of_spin_moments_μB": {"Fe": 3.31, "Rh": 0.83}, "net_spin_moment_μB_per_formula_unit": 4.11}, "without_it_on_the_same_k_points": {"sizes_of_spin_moments_μB": {"Fe": 3.31, "Rh": 0.84}, "net_spin_moment_μB_per_formula_unit": 4.11}, "list_of_orders": [{"order": "parallel spins", "energy_meV_per_magnetic_atom": 0}, {"order": "spins opposed in none of the Fe–Fe pairs at 2.84 Å, half at 5.84 Å and half at 5.85 Å", "energy_meV_per_magnetic_atom": 8.5}, {"order": "spins opposed in none of the Fe–Fe pairs at 2.84 Å, all at 5.84 Å and all at 5.85 Å", "energy_meV_per_magnetic_atom": 26}, {"order": "spins opposed in half of the Fe–Fe pairs at 2.84 Å, half at 5.84 Å and none at 5.85 Å", "energy_meV_per_magnetic_atom": 163}, {"order": "spins opposed in all of the Fe–Fe pairs at 2.84 Å, all at 5.84 Å and none at 5.85 Å", "energy_meV_per_magnetic_atom": 211}]}, "structure": {"cell": {"a": 3.99, "b": 11.004, "c": 4.034}, "sites": [["Fe", "4c", 0, 0.2489, 0.25], ["Rh", "4c", 0, 0.6063, 0.25], ["Au", "4c", 0, 0.9126, 0.25]], "relaxed_in": "r²SCAN", "starting_structure": "a calculated one from the Alexandria database"}, "ground_state": {"method": "r²SCAN", "program": "dft", "energy_above_hull_meV_per_atom": 107}, "notes_on_the_results": {"notes": ["By their coarse meshes of k-points, the list's energies can be several meV off.", "The polarisation is averaged over about 0.1 eV, and is negative since it favours the minority spin.", "This is the lowest state found from 12 collinear starts. The list's distances and energies, per Fe, are from rougher runs with fewer k-points, on the structure relaxed from parallel spins. With the two compared states relaxed and with the full k-points, the best other state lies 6.4 meV per Fe higher. The list leaves out further states, from +165 up."]}}